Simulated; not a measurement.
{"formula": "C16H32CoN6O14", "space_group": "P-1", "property": "relaxed structure and formation energy", "method": {"name": "r²SCAN+rVV10", "program": "dft", "known_error": "On molecular and organic crystals with hydrogen in our tests, none with a Hubbard U, it put 14 formation energies 0.1 eV per atom below their measured enthalpies, and made volumes 5% too small, on average. Its competing phases and elements may have used any of our builds. Put on one zero, their energies agreed within 0.13 meV per atom in nine of ten, but about one magnetic run in fifty ended in another state."}, "notes": ["The hull is built from a list of measured and predicted phases of these elements, in the same method. Most of those were relaxed by a learned potential and then loosely by DFT, which in a few left the potential's cell as it was.", "In our tests the cohesive energies of 22 transition metals missed by 0.4 eV per atom on average, and a compound carries its elements' errors in proportion.", "The formation energy leaves out zero-point energy, which matters with so much hydrogen.", "The cohesive energy is relative to free atoms, and not to free molecules.", "An organic compound can lie far above the hull and still keep, since its bonds change only over high barriers.", "The groups are judged by their atoms' distances, and leave out bonds to metals.", "A label such as N1 counts that element's sites, in the structure's order.", "The formation energy is relative to N₂ molecules, H₂ molecules, ferromagnetic fcc Co (lower in r²SCAN+rVV10 than its usual form), graphite and O₂ molecules.", "Our list of phases has no other structure of this formula, so none was compared.", "Without a U, the gap in r²SCAN+rVV10 of a compound with moments on an open d shell can be several times too narrow.", "r²SCAN+rVV10 can choose the wrong magnetic order, or give one to a crystal that really has none."], "caution": "Some of these results are doubtful; see the notes after them.", "values": {"formation_energy_eV_per_atom": -0.56, "energy_above_hull_meV_per_atom": 154, "cohesive_energy_eV_per_atom": 4.5, "band_gap_eV": 1.72, "gap_is_direct": false, "least_direct_gap_eV": 1.74, "density_g_per_cm3": 1.67, "volume_Å3_per_atom": 8.55, "magnetic_order": "ferromagnetic", "kind_of_order_is_decided_in_this_method": false, "net_moment_μB_per_formula_unit": 3.0, "covalent_groups_of_non_metals_per_formula_unit": {"C8H6N3O2": 2, "H2O": 10}, "dimensions_of_bonding": 0, "is_polar": false, "nearest_neighbours_Å": {"H–O": 0.97, "H–C": 1.08, "C–O": 1.25, "N–N": 1.31, "N–C": 1.36, "Co–O": 2.07}, "neighbours": {"N1": "2 N at 1.31 and 1.34 Å (108° apart)", "N2": "1 N at 1.31 Å, 1 C at 1.37 Å (N–N–C 109°) and 1 Co at 2.09 Å", "N3": "1 N at 1.34 Å and 2 C at 1.36 and 1.44 Å", "H1, H2, H5, H8, H12 and H13": "1 C at 1.08 to 1.09 Å", "H3, H6, H9, H11, H14, H15 and H16": "1 O at 0.98 to 1.00 Å, facing 1 O at 1.62 to 1.74 Å (O–H···O 159 to 177°)", "H4, H7 and H10": "1 O at 0.97 to 0.98 Å, facing 1 O at 1.77 to 1.84 Å (O–H···O 155 to 172°)", "Co": "4 O (2 at 2.07 and 2 at 2.12 Å) and 2 N at 2.09 Å [CoO₄N₂ octahedron]", "C1": "2 H at 1.09 Å (109° apart), 1 N at 1.44 Å and 1 C at 1.53 Å (N–C–C 114°)", "C2 and C3": "1 N at 1.36 to 1.37 Å and 2 C at 1.40 Å", "C4": "2 O at 1.25 and 1.26 Å (125° apart) and 1 C at 1.53 Å", "C5, C6, C7 and C8": "1 H at 1.08 Å and 2 C at 1.38 to 1.41 Å (C–C–C 116 to 122°)", "O1 and O3": "2 H at 0.98 to 1.00 Å (106 to 107° apart) and 1 Co at 2.07 to 2.12 Å", "O2, O6 and O7": "2 H at 0.97 to 0.99 Å (102 to 109° apart)", "O4 and O5": "1 C at 1.25 to 1.26 Å"}, "lowest_mixture_of_other_formulas": [{"formula": "(NH4)2CO3·H2O", "space_group": "Pnma", "share_of_atoms": 0.739, "formation_energy_eV_per_atom": -0.855, "structure_is_from": "OQMD"}, {"formula": "C", "share_of_atoms": 0.188}, {"formula": "H2O", "space_group": "R-3", "share_of_atoms": 0.043, "formation_energy_eV_per_atom": -1.067, "structure_is_from": "the Materials Project"}, {"formula": "Co3O4", "space_group": "Fd-3m", "share_of_atoms": 0.025, "formation_energy_eV_per_atom": -1.409, "structure_is_from": "the Materials Project"}, {"formula": "Co", "share_of_atoms": 0.004}], "energy_above_that_mixture_meV_per_atom": 154}, "structure": {"cell": {"a": 7.426, "b": 8.741, "c": 9.747, "alpha": 108.47, "beta": 96.24, "gamma": 96.22}, "sites": [["N", "2i", 0.0184, 0.1334, 0.3229], ["N", "2i", 0.0612, 0.1726, 0.2106], ["N", "2i", 0.0858, 0.2588, 0.4447], ["H", "2i", 0.0375, 0.3708, 0.6562], ["H", "2i", 0.0553, 0.8389, 0.4241], ["H", "2i", 0.1476, 0.7347, 0.0133], ["H", "2i", 0.2032, 0.8784, 0.1654], ["H", "2i", 0.217, 0.3828, 0.065], ["H", "2i", 0.2635, 0.1405, 0.8896], ["H", "2i", 0.2473, 0.4784, 0.8647], ["H", "2i", 0.2831, 0.5814, 0.6158], ["H", "2i", 0.3169, 0.9709, 0.8957], ["H", "2i", 0.3245, 0.6486, 0.852], ["H", "2i", 0.3338, 0.0313, 0.4048], ["H", "2i", 0.3891, 0.6551, 0.2137], ["H", "2i", 0.4195, 0.7521, 0.4823], ["H", "2i", 0.4438, 0.147, 0.0918], ["H", "2i", 0.4927, 0.9457, 0.3384], ["H", "2i", 0.4917, 0.1291, 0.242], ["Co", "1a", 0, 0, 0], ["C", "2i", 0.0637, 0.2523, 0.5882], ["C", "2i", 0.1591, 0.3269, 0.2588], ["C", "2i", 0.1768, 0.3837, 0.412], ["C", "2i", 0.2283, 0.2023, 0.6632], ["C", "2i", 0.2339, 0.4242, 0.1833], ["C", "2i", 0.2699, 0.5377, 0.4976], ["C", "2i", 0.3277, 0.576, 0.2674], ["C", "2i", 0.3454, 0.6315, 0.4218], ["O", "2i", 0.1061, 0.8305, 0.0805], ["O", "2i", 0.2271, 0.5916, 0.8847], ["O", "2i", 0.2618, 0.0667, 0.9494], ["O", "2i", 0.266, 0.2679, 0.7996], ["O", "2i", 0.3099, 0.0966, 0.5855], ["O", "2i", 0.3817, 0.9899, 0.3118], ["O", "2i", 0.4528, 0.8278, 0.8282]], "relaxed_in": "r²SCAN+rVV10", "before_relaxation": {"source": "a measured one from the Crystallography Open Database", "space_group": "P-1", "cell": {"a": 7.523, "b": 8.971, "c": 9.984, "alpha": 108.79, "beta": 96.88, "gamma": 96.57}, "sites": [["N", "2i", 0.0203, 0.1296, 0.3231], ["N", "2i", 0.064, 0.17, 0.2137], ["N", "2i", 0.0849, 0.2537, 0.4441], ["H", "2i", 0.0393, 0.3476, 0.6446], ["H", "2i", 0.0442, 0.8334, 0.4272], ["H", "2i", 0.1711, 0.7825, 0.0151], ["H", "2i", 0.1879, 0.8858, 0.1531], ["H", "2i", 0.2206, 0.3879, 0.0938], ["H", "2i", 0.2431, 0.1343, 0.9041], ["H", "2i", 0.2649, 0.4941, 0.8642], ["H", "2i", 0.2741, 0.5666, 0.6013], ["H", "2i", 0.2962, 0.9932, 0.9049], ["H", "2i", 0.3181, 0.6482, 0.8736], ["H", "2i", 0.3413, 0.0245, 0.3888], ["H", "2i", 0.3764, 0.639, 0.236], ["H", "2i", 0.4031, 0.7257, 0.4835], ["H", "2i", 0.4684, 0.164, 0.1007], ["H", "2i", 0.4753, 0.949, 0.3305], ["H", "2i", 0.4931, 0.1328, 0.226], ["Co", "1a", 0, 0, 0], ["C", "2i", 0.0617, 0.245, 0.5843], ["C", "2i", 0.1585, 0.3235, 0.2648], ["C", "2i", 0.1741, 0.3783, 0.4148], ["C", "2i", 0.2267, 0.2001, 0.6603], ["C", "2i", 0.2325, 0.4218, 0.1933], ["C", "2i", 0.265, 0.5309, 0.502], ["C", "2i", 0.3239, 0.5713, 0.2791], ["C", "2i", 0.3398, 0.6243, 0.4304], ["O", "2i", 0.1152, 0.8366, 0.0765], ["O", "2i", 0.2519, 0.5891, 0.9044], ["O", "2i", 0.2552, 0.0736, 0.9523], ["O", "2i", 0.2585, 0.262, 0.7947], ["O", "2i", 0.3128, 0.1038, 0.5843], ["O", "2i", 0.383, 0.9883, 0.3124], ["O", "2i", 0.4551, 0.8273, 0.8274]]}}, "measured": ["Measured at an unlisted temperature: a = 7.523 Å, b = 8.971 Å, c = 9.984 Å, α = 108.79°, β = 96.88° and γ = 96.57° (Wang et al., CrystEngComm, 2014; COD 7214138). The relaxed volume is 5.6% smaller. In the measured cell, the relaxed fractional coordinates put every atom but H within 0.27 Å of its measured place, and every H within 0.44 Å. A measured place of H is often rough, above all where it was found with X-rays, which hardly see H and put it too near the atom that it is bonded to."], "notes_on_the_results": {"notes": ["DFT reaches this structure both by itself and after a learned potential has taken the relaxation's first steps. No distortion of lower symmetry was looked for, except any that an order of spins or orbitals brings, so the crystal may be unstable against one.", "Its volume ends 6% smaller than in the measured structure from which it began. The calculation leaves out thermal and zero-point expansion.", "The strongest bonds, judged by their lengths, form separate CoC₁₆O₈N₆H₂₀ and H₂O groups, and the shortest contact between those is H–O at 1.62 Å. That joins two of one kind of part, and not parts of different kinds. Between atoms other than H it is O–O at 2.62 Å.", "The magnetic order is undecided, since the lowest states are too close to rank with confidence. The spins lie 7.4 Å or more apart and hardly couple, so they would be paramagnetic at all but the lowest temperatures.", "The band gap is indirect, from the zone-boundary point k = (0, 0.5, −0.5) to the zone-boundary point k = (0, 0, 0.5). Both edges of the gap belong to the minority spin. The least direct gap within one spin lies at the zone-boundary point k = (0, 0, 0.5). Here k is in the reciprocal axes of the conventional cell."]}, "run_times": {"relaxation_and_ground_state": ["The learned potential PET-OMat, first guess at the structure, which DFT may not use (69 atoms): 29 s on 4 vCPUs (AMD EPYC).", "r²SCAN+rVV10 single point, 19 runs: from 8 s (69 atoms, 18 k-points, light settings) to 2.2 min (69 atoms, 80 k-points, spin-polarised) on 16 vCPUs, summing to 12 min.", "r²SCAN+rVV10 relaxation, 6 runs (spin-polarised): from 29 s (69 atoms, 12 k-points, 10 steps) to 4.5 min (138 atoms, 40 k-points, 2 steps) on 16 vCPUs, summing to 14 min.", "r²SCAN+rVV10 single point with band energies, 2 runs (69 atoms, 80 k-points, spin-polarised): 1.7 min (bands at 107 k-points) and 2.3 min (bands at 67 k-points) on 16 vCPUs (AMD EPYC).", "Together these used 7.9 vCPU-hours."]}}